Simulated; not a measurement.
{"material": "amorphous As₃₉Ge₁₉S₄₂", "family": "infrared chalcogenide glasses", "design": {"base": "S", "second": "As", "second_percent": 39, "third": "Ge", "third_percent": 19, "fourth": null, "fourth_percent": 0}, "nominal_atomic_percent": {"As": 39.0, "Ge": 19.0, "S": 42.0}, "method": "One cell of this glass, which learned potentials quenched from the melt and DFT then relaxed. One cell's values scatter about the glass's. The melts were cooled under a load, which was chosen to bring six trial glasses near their measured densities. So fast a quench leaves more disorder than a real glass has, and the composition may really crystallise or unmix. VASP then calculated the cells in r²SCAN+rVV10 at one k-point, without spin. A cell counts as relaxed if no force is over 0.15 eV/Å. A learned potential proposes how the ions follow a strain or a field, and directions in which it slides are pinned. That can leave one cell's modulus a fifth too high. The moduli are Voigt's averages, an upper bound. Neighbours are counted within 0.4 Å of the sum of their covalent radii but not across four-membered rings, and their means are over the atoms. The mean bond length averages each kind of bond's median. The formation energy is from the elements' crystals and molecules, whose runs had their own cutoff and k-meshes, with no correction. The electrons' responses are plain r²SCAN's. The spectrum is of independent electrons on a finer mesh, with the empty bands raised by HSE06's shift. Tauc's line is fitted where α is 100,000 to 400,000 per cm. The index is at 1550 nm, from that spectrum alone. The index leaves out the defects' absorption, below the Tauc gap or under 0.25 eV in r²SCAN. A nearly gapless cell's index can be a fifth from the others'.", "check_against_measurements": {"summary": "Against measurements on chalcogenide films and glasses, this method's mean error, and its root-mean-square error in a change, were: density 3% low and 4% (32 cases, and 1 with no value); Young's modulus 14% low and 20% (32 cases); index 7% high and 11% (18 cases); dielectric constant κ 4% high and 24% (8 cases, and 2 with no value); Tauc gap 22% low and 29% (27 cases). Over amorphous materials of all sorts, they were 1% high and 2% for 50 bond lengths, and 1% high and 13% for 53 coordination numbers. Between like materials the Tauc gap did no better than predicting no change. There were too few cases to judge dielectric constant κ. No formation energy or thermal conductivity was compared.", "properties": {"density": {"bar": "met", "least_change_taken_as_resolved": "10%"}, "Young's modulus": {"bar": "missed, with an error in a change of 20%, against a bar of 13% and 44% for predicting no change", "least_change_taken_as_resolved": "22%"}, "refractive index": {"bar": "missed, with an error in a change of 11%, against a bar of 3.5% and 22% for predicting no change", "least_change_taken_as_resolved": "13%"}, "mean bond length": {"bar": "missed, with an error in a change of 2.7% among films, against a bar of 2% and 22% for predicting no change", "least_change_taken_as_resolved": "4%"}, "mean coordination number": {"bar": "missed, with an error in a change of 13% (15% among films), against a bar of 10% and 69% for predicting no change", "least_change_taken_as_resolved": "17%"}}, "failed": {"Tauc gap, between like materials": "an error in a change of 29%, against a bar of 9% and 24% for predicting no change"}}, "atoms_in_the_cell": {"As": 40, "Ge": 19, "S": 43}, "density_g_per_cm3": 3.612, "youngs_modulus_gpa": 22.174, "mean_coordination": 2.765, "mean_bond_length_angstrom": 2.351, "formation_energy_ev_per_atom": -0.099, "static_dielectric_constant": 10.938, "refractive_index": 2.813, "tauc_gap_ev": 1.316, "bulk_modulus_gpa": 16.427, "shear_modulus_gpa": 8.696, "electronic_dielectric_constant": 7.404, "hse06_gap_between_levels_at_gamma_ev": 1.317, "failures": [], "structure_from_the_learned_potential": {"cubic_cell_side_angstrom": 13.806, "positions_angstrom": {"As": [[11.526, 10.743, 6.042], [3.99, 6.286, 10.621], [3.3, 13.111, 3.786], [6.895, 0.888, 13.497], [2.904, 6.872, 12.792], [9.546, 13.152, 8.815], [8.716, 11.144, 9.968], [6.906, 0.077, 3.375], [12.78, 12.446, 8.684], [11.446, 0.183, 10.165], [10.696, 8.284, 2.004], [13.787, 9.2, 8.385], [1.374, 11.771, 8.504], [1.427, 5.036, 12.108], [7.842, 12.987, 1.249], [13.25, 7.924, 11.485], [0.99, 11.964, 6.048], [9.033, 6.944, 9.518], [5.865, 7.189, 7.797], [12.542, 13.023, 6.318], [11.593, 10.28, 8.514], [2.489, 3.764, 5.774], [10.043, 0.251, 1.462], [0.951, 1.29, 13.755], [5.515, 11.893, 3.639], [3.364, 3.897, 11.061], [1.755, 8.803, 11.839], [7.425, 5.351, 8.349], [0.214, 5.976, 10.136], [7.404, 8.801, 8.957], [8.958, 0.836, 12.02], [0.249, 11.985, 0.352], [3.379, 9.823, 1.465], [13.788, 9.675, 5.97], [6.499, 12.323, 9.746], [1.151, 9.653, 0.273], [5.562, 4.69, 6.023], [3.708, 5.578, 4.547], [10.286, 0.624, 3.925], [7.751, 0.721, 9.843]], "Ge": [[3.694, 11.813, 12.192], [13.16, 8.255, 1.182], [3.71, 8.926, 4.932], [12.81, 6.45, 3.907], [12.582, 3.615, 5.865], [2.007, 3.473, 0.161], [6.832, 7.993, 5.636], [13.453, 3.367, 2.511], [1.897, 0.204, 10.886], [7.537, 4.427, 13.733], [11.222, 11.892, 1.519], [7.621, 9.48, 12.534], [11.25, 2.276, 8.819], [10.14, 3.564, 5.755], [6.001, 11.332, 6.004], [9.225, 3.263, 11.69], [9.02, 5.657, 6.527], [3.91, 2.17, 4.568], [7.903, 7.801, 1.205]], "S": [[0.654, 7.385, 2.803], [8.595, 13.18, 4.694], [12.806, 2.084, 0.809], [13.444, 5.691, 5.883], [2.713, 7.156, 5.816], [3.73, 1.214, 2.559], [13.557, 2.192, 4.393], [9.116, 7.938, 12.95], [0.39, 1.709, 11.606], [7.147, 4.162, 11.526], [4.058, 3.72, 7.411], [1.969, 0.291, 8.706], [6.394, 6.028, 0.838], [4.207, 10.146, 6.75], [6.434, 9.548, 0.555], [1.692, 4.248, 2.19], [9.78, 4.375, 13.557], [2.192, 6.611, 9.255], [11.258, 8.0, 4.187], [13.209, 2.83, 7.861], [9.807, 10.328, 2.271], [8.502, 11.55, 12.195], [9.637, 2.017, 7.273], [7.836, 9.99, 5.867], [2.446, 10.12, 3.537], [3.782, 0.378, 12.002], [9.395, 2.734, 3.835], [7.013, 2.607, 1.123], [6.212, 8.872, 10.874], [10.741, 3.997, 10.184], [13.184, 11.794, 2.576], [10.334, 7.116, 7.642], [4.091, 3.702, 13.237], [12.029, 11.444, 13.263], [8.148, 6.484, 4.659], [3.464, 11.974, 0.83], [3.639, 0.338, 5.786], [5.488, 8.229, 3.833], [5.969, 3.047, 4.555], [6.342, 12.933, 7.544], [11.837, 4.893, 2.631], [12.97, 6.666, 13.359], [1.287, 11.961, 11.543]]}}, "structure_relaxed_by_dft": {"cubic_cell_side_angstrom": 13.831, "positions_angstrom": {"As": [[11.597, 10.456, 6.218], [3.93, 6.346, 10.811], [3.338, 13.135, 3.728], [6.891, 0.935, 13.507], [2.749, 6.814, 12.941], [9.624, 13.176, 8.847], [8.774, 11.153, 9.974], [6.96, 0.077, 3.416], [12.828, 12.336, 8.786], [11.502, 0.145, 10.245], [10.567, 8.274, 2.022], [0.151, 9.229, 8.624], [1.538, 11.966, 8.537], [1.142, 5.082, 12.113], [7.802, 13.01, 1.235], [13.3, 8.327, 11.54], [0.945, 11.91, 6.095], [9.039, 6.733, 9.582], [5.922, 7.195, 7.782], [12.479, 12.831, 6.41], [11.677, 10.102, 8.726], [2.489, 3.764, 5.648], [10.024, 0.241, 1.395], [1.115, 1.378, 0.06], [5.556, 11.889, 3.626], [3.201, 3.977, 11.12], [1.834, 8.897, 11.983], [7.363, 5.241, 8.286], [0.123, 6.856, 9.561], [7.561, 8.665, 9.021], [8.966, 0.833, 12.02], [0.215, 12.05, 0.376], [3.34, 9.868, 1.549], [0.104, 9.5, 6.131], [6.543, 12.309, 9.652], [1.144, 9.733, 0.357], [5.509, 4.696, 6.149], [3.772, 5.582, 4.505], [10.356, 0.563, 3.87], [7.762, 0.704, 9.822]], "Ge": [[3.757, 11.783, 12.256], [13.054, 8.385, 1.156], [3.73, 8.939, 4.959], [12.801, 6.457, 3.844], [12.584, 3.648, 5.874], [1.954, 3.674, 0.122], [6.875, 8.008, 5.63], [13.474, 3.349, 2.54], [1.967, 0.203, 10.949], [7.598, 4.423, 13.779], [11.177, 11.892, 1.463], [7.561, 9.516, 12.512], [11.325, 2.229, 8.82], [10.15, 3.518, 5.726], [6.025, 11.345, 5.984], [9.24, 3.265, 11.68], [9.002, 5.594, 6.502], [4.002, 2.155, 4.581], [7.872, 7.871, 1.175]], "S": [[0.582, 7.414, 2.696], [8.7, 13.075, 4.598], [12.898, 2.022, 0.848], [13.496, 5.711, 5.819], [2.734, 7.127, 5.779], [3.873, 1.209, 2.55], [13.52, 2.172, 4.437], [9.087, 7.997, 12.97], [0.479, 1.678, 11.72], [7.141, 4.155, 11.579], [3.897, 3.773, 7.436], [1.861, 0.384, 8.715], [6.498, 5.984, 0.993], [4.263, 10.133, 6.795], [6.333, 9.549, 0.487], [1.672, 4.244, 2.289], [9.84, 4.356, 13.553], [2.394, 7.028, 9.264], [11.21, 7.971, 4.195], [13.252, 2.941, 7.894], [9.733, 10.354, 2.232], [8.459, 11.574, 12.191], [9.749, 1.917, 7.239], [7.878, 10.01, 5.868], [2.408, 10.164, 3.622], [3.942, 0.32, 11.897], [9.4, 2.635, 3.803], [7.142, 2.591, 1.161], [6.206, 8.889, 10.839], [10.716, 3.976, 10.131], [13.124, 11.826, 2.554], [10.268, 7.07, 7.656], [4.077, 3.711, 13.242], [12.054, 11.427, 13.256], [8.098, 6.424, 4.636], [3.472, 12.022, 0.867], [3.606, 0.312, 5.771], [5.508, 8.28, 3.829], [6.079, 3.001, 4.787], [6.466, 12.993, 7.453], [11.814, 4.853, 2.649], [12.885, 6.883, 13.231], [1.375, 11.974, 11.548]]}}, "run_times": ["melt and quench on a learned NEP in LAMMPS, and an anneal on PET-MAD-S 1.6, 6 runs (98 to 102 atoms): 1,149 to 1,308 s each on 4 vCPUs (AMD EPYC).", "r²SCAN+rVV10 relaxation in VASP, 6 runs (98 to 102 atoms): 512 to 1,078 s each on 16 vCPUs (AMD EPYC, Intel Xeon).", "r²SCAN response to a field in VASP, 4 runs (98 to 102 atoms): 1,284 to 3,740 s each on 16 vCPUs (AMD EPYC, Intel Xeon).", "r²SCAN+rVV10 force constants in VASP, 4 runs (98 to 102 atoms): 509 to 898 s each on 16 vCPUs (AMD EPYC, Intel Xeon).", "r²SCAN+rVV10 elastic constants in VASP, 6 runs (98 to 102 atoms): 648 to 1,303 s each on 16 vCPUs (AMD EPYC, Intel Xeon).", "HSE06 levels in VASP, 4 runs (98 to 102 atoms): 134 to 223 s each on 16 vCPUs (AMD EPYC).", "r²SCAN optical spectrum in VASP, 4 runs (98 to 102 atoms): 368 to 629 s each on 16 vCPUs (AMD EPYC, Intel Xeon)."]}